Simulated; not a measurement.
{"material": "amorphous Y₆₃Sc₂₁Zr₉Hf₇ oxide", "nominal_atomic_percent": {"Hf": 2.71, "O": 61.24, "Sc": 8.14, "Y": 24.42, "Zr": 3.49}, "how_its_cells_were_made": "The learned potential PET-MAD-S 1.6 cooled 6 melts of about 98 atoms (starting temperature 3600 to 4500 K) at 91 to 890 K/ps, with its pressure corrected to DFT's, to 45% of their starting temperature, and then to 300 K in a few ps. VASP, in r²SCAN+rVV10 without spin, then relaxed each glass's atoms and volume at 0 K. Springs kept the hot anions from pairing. So fast a quench leaves more disorder than a real glass has, and the composition may really crystallise or unmix.", "cell": "Number 4 of 6. One cell's values scatter about the glass's.", "atoms_in_the_cell": {"Hf": 3, "O": 62, "Sc": 8, "Y": 24, "Zr": 4}, "structure": {"method": "A learned potential's quench, last relaxed in r²SCAN+rVV10 by our DFT code.", "cubic_cell_side_angstrom": 11.156, "positions_angstrom": {"Hf": [[9.48, 6.64, 1.85], [10.66, 8.11, 6.55], [0.95, 1.92, 6.94]], "O": [[1.7, 9.75, 10.84], [9.15, 1.87, 10.62], [1.42, 9.38, 2.55], [6.92, 3.84, 10.43], [11.1, 3.49, 3.21], [2.9, 6.85, 2.46], [2.72, 7.17, 11.13], [7.63, 9.03, 0.03], [0.0, 6.34, 2.86], [10.97, 4.25, 0.1], [7.2, 9.14, 5.28], [0.51, 6.54, 5.92], [6.37, 0.92, 0.44], [10.62, 7.46, 8.83], [8.49, 3.94, 5.25], [8.32, 0.65, 4.89], [8.26, 7.82, 2.81], [0.94, 9.26, 7.54], [8.62, 5.03, 2.68], [6.78, 10.71, 8.93], [2.56, 2.95, 6.08], [3.92, 9.61, 9.13], [2.66, 3.74, 2.44], [7.25, 2.01, 7.36], [9.13, 9.44, 7.2], [8.87, 6.14, 10.97], [5.72, 6.49, 1.88], [5.89, 4.1, 4.11], [2.36, 5.23, 4.62], [5.34, 6.58, 9.33], [8.59, 2.09, 2.19], [3.67, 4.73, 0.19], [2.9, 9.06, 4.95], [3.63, 0.18, 1.09], [9.95, 10.75, 2.32], [0.08, 3.72, 6.11], [6.86, 5.96, 6.94], [9.09, 4.36, 8.36], [5.13, 8.52, 0.14], [2.34, 2.31, 10.9], [2.71, 1.35, 3.69], [4.42, 1.86, 9.11], [4.03, 4.7, 7.57], [0.25, 1.35, 4.8], [5.51, 1.33, 3.63], [1.05, 3.35, 8.53], [9.06, 6.97, 5.69], [2.3, 0.39, 6.33], [1.72, 5.71, 9.12], [1.21, 0.75, 8.84], [7.22, 10.33, 2.38], [9.98, 10.19, 10.45], [10.53, 8.03, 0.72], [10.96, 9.11, 4.85], [5.64, 8.48, 7.33], [10.18, 1.38, 7.45], [3.02, 7.38, 7.33], [5.12, 6.72, 5.0], [7.73, 7.74, 8.91], [4.9, 9.38, 2.65], [5.03, 10.85, 6.06], [0.59, 1.17, 1.4]], "Sc": [[6.54, 8.39, 1.67], [4.64, 6.42, 0.09], [8.99, 2.96, 6.96], [10.44, 1.61, 2.99], [1.66, 3.24, 4.2], [7.65, 7.91, 6.86], [0.21, 9.95, 1.04], [2.49, 1.82, 1.68]], "Y": [[1.58, 7.43, 4.06], [3.23, 9.69, 7.05], [8.63, 3.69, 0.65], [4.23, 5.28, 3.3], [10.33, 5.03, 4.62], [1.74, 5.36, 1.13], [0.22, 2.16, 10.4], [1.43, 10.71, 4.37], [1.93, 5.06, 6.82], [7.2, 5.73, 4.59], [7.4, 2.45, 3.97], [6.53, 1.82, 9.51], [8.42, 0.1, 0.68], [7.36, 5.49, 9.12], [4.09, 1.54, 5.41], [7.21, 11.04, 6.69], [10.62, 10.66, 8.43], [5.12, 8.93, 4.75], [1.89, 7.88, 9.28], [3.26, 3.74, 9.47], [3.08, 0.32, 10.03], [3.14, 8.89, 1.28], [8.84, 9.79, 3.97], [10.82, 5.22, 9.31]], "Zr": [[5.93, 8.94, 9.44], [4.83, 6.46, 7.19], [9.25, 8.21, 10.26], [5.47, 0.18, 2.05]]}}, "density": {"method": "The volume that VASP's r²SCAN+rVV10 gave after the learned potential's quench.", "known_error": "It was 4% from the measured density (root mean square) in 45 oxide glasses and dense films.", "g_per_cm3": 5.24}, "thermal_conductivity": {"method": "Calculated by the harmonic theory of Allen and Feldman, in r²SCAN+rVV10 without spin, by our plane-wave PAW DFT code. That relaxed the cell's atoms again at its volume, to 0.003 eV/Å, and found its force constants by perturbation theory, at 500 eV and Γ. They were interpolated to 4×4×4 wavevectors, with the long-ranged forces of the Born charges. A mode's diffusivity sums its couplings to the others by the heat flux, and we gave that sum's delta function a Gaussian's standard deviation of 1 meV, which is four spacings of the lower half of the modes. The modes have Bose–Einstein statistics, and the structure is frozen at every temperature. Anharmonicity, the long free paths of sound waves, any electrons' heat and a film's interfaces are left out.", "known_error": "It usually reads low, and it failed its check on films. For about 55 bulk oxide glasses at room temperature, it gave a median 0.8 of the measured value, and 0.65 to 1.1 for eight in ten. About a quarter of those were measured as diffusivities, which we multiplied by our own heat capacities. For 19 oxide and nitride films the median was 0.8 too, but that range was 0.5 to 1.6, and it predicted the changes between one laboratory's films no better than assuming none. In–Zn and In–Ga–Zn oxides read 0.45 to 0.75, and no oxide of Hf or Zr could be checked. Other temperatures are nearly unchecked, and the cold values can be much lower still, as Si₃N₄'s was at 100 K.", "at_300_k_w_per_m_k": 0.949, "along_x_y_and_z_at_300_k_w_per_m_k": [0.966, 0.949, 0.932], "by_temperature_w_per_m_k": {"100 K": 0.487, "150 K": 0.676, "200 K": 0.804, "250 K": 0.89, "300 K": 0.949, "400 K": 1.02, "500 K": 1.06, "600 K": 1.08}}, "dielectric_response": {"method": "Perturbation theory in r²SCAN+rVV10 by our DFT code, on a shifted 2×2×2 mesh, with the ions' part from the harmonic modes at Γ. One soft mode can dominate that part in a cell.", "known_error": "These weren't themselves checked against measurements. In 356 oxide cells both constants were a median 2% above those of a method in VASP, whose static constant erred by about 25% against measured oxides. That one was 1.6 to 1.8 times too high for five of nine films with much La or Zr, and only 0.4 to 0.6 of the four highest measured constants, those of Nb₂O₅, SrTa₂O₆, LaLuO₃ and a bismuth borate.", "electronic_dielectric_constant": 4.07, "static_dielectric_constant": 17.9, "mean_born_charges_e": {"Hf": 4.67, "O": -2.46, "Sc": 3.55, "Y": 3.8, "Zr": 4.71}}, "notes_on_the_results": {"remarks": ["3 of the 6 melts showed Bragg peaks at first, and ended amorphous only when cooled again, faster."]}, "run_times": ["r²SCAN+rVV10 relaxation, perturbation theory with a field and Allen–Feldman sums in our DFT code (101 atoms): 755 s on 16 vCPUs (Intel Xeon)."]}